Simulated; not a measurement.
{"formula": "Co3Cr(PO4)4", "space_group": "Pm", "property": "magnetic ordering temperature, exchange couplings and magnons", "method": {"name": "r²SCAN+U (U = 2.3 eV on Co and 1 eV on Cr) fit to collinear orders' energies, with a classical Monte Carlo", "program": "The DFT code and UppASD 6.0.2", "known_error": "On oxides and fluorides with a U it was mostly too low, and came within a quarter of the measured ordering temperature for 7 of 9 in our first test but only 1 of 11 in a second, where it gave 0.1 to 2 times the measured one, and it was far too high for a ferromagnetic iodide."}, "notes": ["These values belong to the calculated collinear order, which may well not be the real one, and another order would have others.", "The couplings are from the energies of collinear orders, with the relaxed crystal held. 22 runs were made, in cells of up to 48 atoms. The k-meshes have 45 to 72 points.", "The model leaves out anisotropy, which can hold a collinear order against a small gain.", "The Curie–Weiss temperature is much rougher than an ordering temperature, and can have the wrong sign where couplings compete.", "A coupling's neighbours are the number of such pairs that an atom of its first site has, on average.", "With a U the couplings and magnons may still be too strong. Classical spins order too low, which can hide that in the temperature.", "An element's sites are numbered as they come in the structure.", "The remaining notes are on the crystal's structure and ground state.", "In our tests on oxides, the gap in r²SCAN with a U missed measured ones by 0.5 eV on average, and was about as often too wide as too narrow.", "r²SCAN+U can choose the wrong magnetic order, or give one to a crystal that really has none."], "caution": "Some of these results are doubtful; see the notes after them.", "values": {"curie_temperature_K": null, "mean_field_temperature_K": null, "curie_weiss_temperature_K": -180, "model_keeps_the_order": false, "magnon_bandwidth_meV": null, "mean_spins_with_what_they_induce_μB": {"Co1": 4.0, "Co2": 4.0, "Co3": 4.0, "Cr": 3.0}, "chief_couplings": [{"pair": "Co2–Cr", "distance_Å": 3.75, "neighbours": 2, "spins": "opposed", "J_meV": -7.81}, {"pair": "Co2–Cr", "distance_Å": 3.76, "neighbours": 2, "spins": "opposed", "J_meV": -7.34}, {"pair": "Co1–Co3", "distance_Å": 3.75, "neighbours": 2, "spins": "opposed", "J_meV": -7.74}, {"pair": "Co1–Co3", "distance_Å": 3.75, "neighbours": 2, "spins": "opposed", "J_meV": -6.19}, {"pair": "Co1–Co1", "distance_Å": 4.77, "neighbours": 2, "spins": "parallel", "J_meV": -2.13}, {"pair": "Co2–Co2", "distance_Å": 4.77, "neighbours": 2, "spins": "parallel", "J_meV": -1.9}, {"pair": "Co3–Co3", "distance_Å": 4.77, "neighbours": 2, "spins": "parallel", "J_meV": -1.73}, {"pair": "Co3–Cr", "distance_Å": 5.12, "neighbours": 1, "spins": "opposed", "J_meV": -1.9}, {"pair": "Co3–Cr", "distance_Å": 5.22, "neighbours": 1, "spins": "opposed", "J_meV": -2.37}, {"pair": "Co3–Cr", "distance_Å": 5.58, "neighbours": 1, "spins": "opposed", "J_meV": -3.25}, {"pair": "Co1–Co2", "distance_Å": 5.14, "neighbours": 1, "spins": "opposed", "J_meV": -0.64}, {"pair": "Co1–Co2", "distance_Å": 5.21, "neighbours": 1, "spins": "opposed", "J_meV": -5.85}, {"pair": "Co1–Co2", "distance_Å": 5.57, "neighbours": 1, "spins": "opposed", "J_meV": -4.06}, {"pair": "Co2–Co3", "distance_Å": 5.32, "neighbours": 2, "spins": "parallel", "J_meV": -3.33}, {"pair": "Co1–Cr", "distance_Å": 5.32, "neighbours": 2, "spins": "parallel", "J_meV": -2.52}]}, "structure": {"cell": {"a": 4.772, "b": 5.754, "c": 9.63, "beta": 91.12}, "sites": [["Co", "1a", 0, 0, 0], ["Co", "1a", 0.3963, 0, 0.4996], ["Co", "1b", 0.4963, 0.5, 0.9629], ["Cr", "1b", 0.8921, 0.5, 0.461], ["P", "1a", 0.5558, 0, 0.8234], ["P", "1a", 0.8377, 0, 0.3204], ["P", "1b", 0.0683, 0.5, 0.1411], ["P", "1b", 0.3292, 0.5, 0.6405], ["O", "1a", 0.1531, 0, 0.3491], ["O", "1a", 0.2425, 0, 0.8511], ["O", "1a", 0.5938, 0, 0.6658], ["O", "1a", 0.7885, 0, 0.1639], ["O", "1b", 0.1203, 0.5, 0.2966], ["O", "1b", 0.2815, 0.5, 0.7967], ["O", "1b", 0.6395, 0.5, 0.6147], ["O", "1b", 0.7526, 0.5, 0.1104], ["O", "2c", 0.2162, 0.2912, 0.0697], ["O", "2c", 0.1696, 0.294, 0.5674], ["O", "2c", 0.7107, 0.2086, 0.8919], ["O", "2c", 0.6906, 0.2096, 0.3918]], "relaxed_in": "r²SCAN+U (U = 2.3 eV on Co and 1 eV on Cr)", "starting_structure": "a calculated one from the Materials Project"}, "ground_state": {"method": "r²SCAN+U", "program": "dft", "energy_above_hull_meV_per_atom": 46, "magnetic_order": "ferrimagnetic", "kind_of_order_is_decided_in_this_method": false}, "notes_on_the_results": {"notes": ["They are fitted to E = −Σ J e·e over pairs of unit vectors, so a positive J favours parallel spins. There are 16 couplings, out to 5.6 Å, which take in those of longer bonds. Of the couplings, 1 is too small to tell from none, and taken as none. The fit misses the energies by 0.14 meV per spin, where those energies span 38 meV per spin.", "All of one atom's couplings add up to: Co1 +29.1, Co2 +30.4, Co3 +25.2, Cr +32.8 meV. In such a sum each counts as positive where it favours this order. In the model, parallel spins lie 38 meV per spin above this order, with the structure held.", "Cooled in UppASD, the model ends in another collinear order, 1.2 meV per spin below this order. That gain is 7.8% of the cooled state's energy. In that state the Co3–Cr pairs at 5.12 Å that are opposed in this order have a mean cosine of +1.00, and the Co1–Cr pairs at 5.32 Å that are parallel in this order have a mean cosine of −1.00.", "In a classical Monte Carlo (UppASD) the cooled state orders at 82 K, against 128 K in mean field. Since that state isn't the collinear order that was calculated, neither of its temperatures is given as a value. In a ferrimagnet the Curie–Weiss temperature describes only the susceptibility far above the transition, and says little about the transition itself.", "With the same couplings, quantum spins that all had one S would have mean-field and Curie–Weiss temperatures (S + 1)/S times as large as these classical ones. But the model's moments differ in size, and if the real spins do too, no such factor holds."]}, "run_times": {"this_property": ["r²SCAN+U single point, 22 runs (spin-polarised): from 22 s (24 atoms, 72 k-points) to 62 s (48 atoms, 45 k-points) on 16 vCPUs (AMD EPYC), summing to 13 min.", "UppASD, classical Heisenberg Monte Carlo temperature scan with the model's ground state (4 spins and 21 couplings per cell, supercells of some thousands of spins): 33 s on 16 vCPUs (AMD EPYC).", "Together these used 3.7 vCPU-hours."]}}